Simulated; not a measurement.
{"formula": "CsCrO3Cl", "space_group": "Pnma", "property": "phonon spectrum", "method": {"name": "harmonic phonons by finite displacements in r²SCAN", "program": "The DFT code for the forces and phonopy 4.13 for the interpolation, with our own scripts for the force constants and sums", "known_error": "In our tests of r²SCAN on insulators without moments, the highest optical frequency at Γ, without any longitudinal shift, was typically 1.3% from the measured one (91 crystals) and the entropy at 298 K 1.2% (62), with nine in ten within about 6 and 4%, but one soft polar mode was 30% too low."}, "notes": ["The force constants are from frozen waves at 8 distinct wavevectors, on a superlattice that is at least 12 Å across.", "The LO–TO splitting is from Born charges and ε∞ found by perturbation theory with r²SCAN.", "The optical frequencies at Γ are without the shift of the longitudinal modes.", "The sums over the modes are given whether or not the crystal survives to each temperature, and leave out anharmonicity and thermal expansion.", "An instability between the calculated wavevectors could be missed, as could a weak one to a uniform strain.", "The Debye temperature is that of a Debye spectrum with the same mean frequency, and can lie far from the usual one, which rests on the sound waves.", "The dispersion's lines are in the reciprocal axes of the conventional cell, and run from Γ up to the wave that doubles the primitive cell. A point with * is interpolated, which is least sure for the lowest branches, and can make a real mode imaginary. At ζ = 0 the longitudinal modes have their shift for that direction.", "Wavevectors q are in the reciprocal axes of the conventional cell.", "The remaining notes are on the crystal's structure and ground state.", "In a chromate or an alkali metal's vanadate, the gap in r²SCAN can be too wide, as four were by 15 to 23% in our tests."], "values": {"has_imaginary_modes": false, "highest_frequency_cm-1": 1037, "optical_frequencies_at_gamma_cm-1": [39, 41, 41, 42, 47, 48, 50, 51, 53, 56, 59, 66, 68, 70, 70, 71, 72, 77, 78, 78, 80, 82, 82, 85, 87, 97, 100, 101, 102, 106, 107, 114, 116, 210, 216, 217, 217, 227, 228, 228, 229, 314, 316, 319, 323, 391, 391, 392, 392, 396, 396, 399, 402, 464, 468, 469, 478, 976, 977, 977, 982, 997, 997, 998, 1001, 1004, 1006, 1025, 1032], "highest_longitudinal_frequency_at_gamma_cm-1": 1037, "frequencies_at_zone_boundary_cm-1": {"q = (0, 0, 1/2)": [20, 20, 27, 27, 45, 45, 49, 49, 51, 51, 56, 56, 56, 56, 63, 63, 70, 70, 74, 74, 77, 77, 82, 82, 84, 84, 87, 87, 98, 98, 102, 102, 102, 102, 115, 115, 212, 212, 220, 220, 226, 226, 229, 229, 314, 314, 323, 323, 391, 391, 392, 392, 396, 396, 401, 401, 467, 467, 483, 483, 977, 977, 983, 983, 997, 997, 1000, 1000, 1005, 1005, 1030, 1030], "q = (1/2, 0, 0)": [25, 25, 29, 29, 40, 40, 42, 42, 46, 46, 50, 50, 62, 62, 66, 66, 68, 68, 75, 75, 77, 77, 81, 81, 83, 83, 90, 90, 102, 102, 104, 104, 106, 106, 110, 110, 217, 217, 219, 219, 222, 222, 228, 228, 316, 316, 321, 321, 394, 394, 394, 394, 395, 395, 397, 397, 468, 468, 474, 474, 976, 976, 980, 980, 997, 997, 1005, 1005, 1014, 1014, 1031, 1031], "q = (1/2, 0, 1/2)": [30, 30, 33, 33, 38, 38, 39, 39, 55, 55, 58, 58, 63, 63, 65, 65, 66, 66, 72, 72, 75, 75, 82, 82, 85, 85, 92, 92, 94, 94, 101, 101, 106, 106, 108, 108, 218, 218, 220, 220, 222, 222, 226, 226, 314, 314, 323, 323, 394, 394, 394, 394, 395, 395, 397, 397, 471, 471, 477, 477, 978, 978, 980, 980, 997, 997, 1005, 1005, 1018, 1018, 1020, 1020], "q = (0, 1/2, 0)": [31, 31, 41, 41, 42, 42, 47, 47, 48, 48, 50, 50, 59, 59, 64, 64, 70, 70, 74, 74, 77, 77, 78, 78, 87, 87, 96, 96, 98, 98, 98, 98, 107, 107, 119, 119, 212, 212, 224, 224, 226, 226, 227, 227, 316, 316, 317, 317, 388, 388, 393, 393, 399, 399, 399, 399, 467, 467, 471, 471, 976, 976, 977, 977, 996, 996, 1014, 1014, 1023, 1023, 1027, 1027], "q = (1/2, 1/2, 0)": [35, 35, 35, 35, 42, 42, 42, 42, 52, 52, 52, 52, 68, 68, 68, 68, 69, 69, 69, 69, 80, 80, 80, 80, 89, 89, 89, 89, 97, 97, 97, 97, 113, 113, 113, 113, 219, 219, 219, 219, 226, 226, 226, 226, 316, 316, 316, 316, 393, 393, 393, 393, 396, 396, 396, 396, 469, 469, 469, 469, 977, 977, 977, 977, 1009, 1009, 1009, 1009, 1022, 1022, 1022, 1022], "q = (0, 1/2, 1/2)": [38, 38, 42, 42, 45, 45, 47, 47, 50, 50, 51, 51, 62, 62, 65, 65, 66, 66, 73, 73, 74, 74, 80, 80, 80, 80, 96, 96, 98, 98, 101, 101, 107, 107, 119, 119, 210, 210, 223, 223, 226, 226, 231, 231, 316, 316, 317, 317, 388, 388, 393, 393, 398, 398, 400, 400, 467, 467, 471, 471, 976, 976, 976, 976, 996, 996, 1015, 1015, 1018, 1018, 1028, 1028], "q = (1/2, 1/2, 1/2)": [40, 40, 40, 40, 46, 46, 46, 46, 53, 53, 53, 53, 63, 63, 63, 63, 69, 69, 69, 69, 78, 78, 78, 78, 88, 88, 88, 88, 98, 98, 98, 98, 113, 113, 113, 113, 217, 217, 217, 217, 228, 228, 228, 228, 316, 316, 316, 316, 393, 393, 393, 393, 396, 396, 396, 396, 469, 469, 469, 469, 976, 976, 976, 976, 1009, 1009, 1009, 1009, 1020, 1020, 1020, 1020]}, "dispersion_cm-1": {"(ζ, 0, 0)": {"ζ = 0": [0, 0, 0, 39, 41, 41, 43, 47, 48, 50, 51, 53, 59, 59, 66, 68, 70, 70, 71, 72, 77, 78, 78, 80, 82, 85, 87, 97, 100, 101, 102, 102, 106, 107, 114, 116, 210, 216, 217, 217, 227, 228, 229, 230, 315, 316, 319, 323, 391, 391, 392, 392, 396, 396, 399, 403, 468, 468, 469, 478, 976, 977, 977, 982, 997, 997, 1001, 1004, 1006, 1025, 1030, 1032], "ζ = 1/4*": [13, 15, 21, 36, 38, 41, 42, 44, 48, 49, 50, 58, 58, 60, 62, 67, 70, 72, 73, 77, 77, 77, 79, 79, 82, 83, 87, 97, 99, 102, 102, 103, 107, 107, 111, 114, 212, 217, 217, 218, 225, 227, 228, 228, 315, 316, 320, 322, 392, 392, 392, 393, 395, 396, 398, 401, 468, 468, 471, 477, 976, 977, 978, 981, 997, 997, 1005, 1005, 1006, 1022, 1030, 1032], "ζ = 1/2": [25, 25, 29, 29, 40, 40, 42, 42, 46, 46, 50, 50, 62, 62, 66, 66, 68, 68, 75, 75, 77, 77, 81, 81, 83, 83, 90, 90, 102, 102, 104, 104, 106, 106, 110, 110, 217, 217, 219, 219, 222, 222, 228, 228, 316, 316, 321, 321, 394, 394, 394, 394, 395, 395, 397, 397, 468, 468, 474, 474, 976, 976, 980, 980, 997, 997, 1005, 1005, 1014, 1014, 1031, 1031]}, "(0, ζ, 0)": {"ζ = 0": [0, 0, 0, 39, 41, 41, 42, 47, 48, 50, 51, 53, 56, 59, 66, 68, 70, 70, 72, 77, 78, 78, 80, 82, 82, 85, 87, 92, 97, 100, 101, 102, 106, 107, 114, 119, 210, 216, 217, 218, 227, 228, 229, 229, 315, 316, 319, 323, 391, 391, 392, 392, 396, 396, 399, 402, 464, 468, 469, 478, 976, 977, 977, 982, 997, 998, 1001, 1004, 1006, 1025, 1032, 1032], "ζ = 1/4*": [16, 24, 36, 39, 40, 42, 44, 44, 46, 48, 51, 53, 60, 62, 64, 64, 71, 72, 74, 75, 77, 78, 78, 80, 80, 85, 92, 93, 99, 99, 102, 104, 104, 104, 116, 119, 210, 214, 220, 221, 227, 227, 228, 228, 315, 316, 318, 320, 389, 390, 392, 392, 397, 398, 399, 401, 465, 469, 469, 476, 976, 976, 977, 979, 996, 999, 1004, 1011, 1014, 1025, 1028, 1032], "ζ = 1/2": [31, 31, 41, 41, 42, 42, 47, 47, 48, 48, 50, 50, 59, 59, 64, 64, 70, 70, 74, 74, 77, 77, 78, 78, 87, 87, 96, 96, 98, 98, 98, 98, 107, 107, 119, 119, 212, 212, 224, 224, 226, 226, 227, 227, 316, 316, 317, 317, 388, 388, 393, 393, 399, 399, 399, 399, 467, 467, 471, 471, 976, 976, 977, 977, 996, 996, 1014, 1014, 1023, 1023, 1027, 1027]}, "(0, 0, ζ)": {"ζ = 0": [0, 0, 0, 39, 41, 41, 42, 47, 48, 50, 51, 53, 56, 59, 66, 68, 70, 71, 71, 72, 77, 78, 80, 82, 82, 85, 87, 97, 97, 100, 101, 104, 106, 107, 114, 116, 210, 216, 217, 217, 227, 228, 229, 229, 315, 316, 320, 323, 391, 391, 392, 392, 396, 396, 399, 402, 464, 469, 478, 486, 977, 977, 982, 985, 997, 997, 998, 1001, 1004, 1006, 1025, 1037], "ζ = 1/4*": [10, 14, 26, 31, 39, 42, 47, 48, 50, 50, 53, 53, 58, 59, 64, 66, 69, 71, 73, 74, 76, 79, 81, 82, 84, 84, 85, 95, 97, 100, 101, 103, 104, 105, 114, 116, 210, 214, 218, 219, 227, 228, 228, 229, 314, 315, 321, 323, 391, 391, 392, 392, 396, 396, 400, 402, 465, 469, 480, 485, 977, 977, 982, 984, 997, 997, 999, 1001, 1005, 1006, 1026, 1035], "ζ = 1/2": [20, 20, 27, 27, 45, 45, 49, 49, 51, 51, 56, 56, 56, 56, 63, 63, 70, 70, 74, 74, 77, 77, 82, 82, 84, 84, 87, 87, 98, 98, 102, 102, 102, 102, 115, 115, 212, 212, 220, 220, 226, 226, 229, 229, 314, 314, 323, 323, 391, 391, 392, 392, 396, 396, 401, 401, 467, 467, 483, 483, 977, 977, 983, 983, 997, 997, 1000, 1000, 1005, 1005, 1030, 1030]}}, "density_of_states": {"bin_width_cm-1": 100, "percent_of_modes": [42, 8, 11, 16, 6, 0, 0, 0, 0, 7, 9]}, "mean_frequency_cm-1": 315, "mean_frequency_by_element_cm-1": {"Cs": 54, "Cr": 410, "Cl": 167, "O": 419}, "debye_temperature_of_the_mean_frequency_K": 603, "widest_gap_cm-1": 490, "branch_groups": [{"branches": 36, "range_cm-1": [0, 120], "kinetic_energy_percent": {"Cs": 33, "O": 31, "Cl": 21, "Cr": 14}}, {"branches": 8, "range_cm-1": [210, 231], "kinetic_energy_percent": {"O": 70, "Cl": 18, "Cr": 12}}, {"branches": 4, "range_cm-1": [314, 323], "kinetic_energy_percent": {"O": 52, "Cl": 48}}, {"branches": 8, "range_cm-1": [388, 403], "kinetic_energy_percent": {"O": 88, "Cr": 12}}, {"branches": 4, "range_cm-1": [464, 486], "kinetic_energy_percent": {"Cr": 51, "Cl": 26, "O": 23}}, {"branches": 4, "range_cm-1": [976, 985], "kinetic_energy_percent": {"O": 90}}, {"branches": 8, "range_cm-1": [996, 1037], "kinetic_energy_percent": {"O": 67, "Cr": 33}}], "zero_point_energy_meV_per_atom": 58.5, "vibrational_free_energy_meV_per_atom": {"50 K": 57, "100 K": 52, "200 K": 31, "298 K": 1, "600 K": -126, "1000 K": -350}, "vibrational_entropy_J_per_K_mol_atoms": {"50 K": 6.7, "100 K": 14.4, "200 K": 25.1, "298 K": 32.6, "600 K": 47.6, "1000 K": 59.6}, "isochoric_heat_capacity_J_per_K_mol_atoms": {"50 K": 9.0, "100 K": 13.3, "200 K": 17.5, "298 K": 19.8, "600 K": 22.9, "1000 K": 24.1}, "isochoric_specific_heat_at_298_K_J_per_g_K": 0.442, "mean_on_site_force_constant_N_per_m": {"Cs": 27, "Cr": 951, "Cl": 95, "O": 284}, "rms_displacement_along_one_axis_at_298_K_Å": {"Cs": 0.171, "Cr": 0.154, "Cl": 0.192, "O": 0.192}, "rms_displacement_along_one_axis_at_0_K_Å": {"Cs": 0.052, "Cr": 0.052, "Cl": 0.071, "O": 0.079}, "rms_displacement_by_axis_at_298_K_Å": {"Cs": {"a": 0.175, "b": 0.174, "c": 0.165}, "Cr": {"a": 0.149, "b": 0.158, "c": 0.154}, "Cl": {"a": 0.222, "b": 0.19, "c": 0.158}, "O": {"a": 0.182, "b": 0.196, "c": 0.196}}}, "structure": {"cell": {"a": 9.88, "b": 6.018, "c": 8.779}, "sites": [["Cs", "4c", 0.2086, 0.25, 0.1171], ["Cr", "4c", 0.0166, 0.25, 0.7363], ["Cl", "4c", 0.1084, 0.25, 0.5101], ["O", "4c", 0.3558, 0.25, 0.7834], ["O", "8d", 0.0643, 0.0312, 0.8249]], "relaxed_in": "r²SCAN", "starting_structure": "a calculated one from the Materials Project"}, "ground_state": {"method": "r²SCAN", "program": "dft", "energy_above_hull_meV_per_atom": 0, "magnetic_order": "none"}, "notes_on_the_results": {"notes": ["The zone's boundary is listed only where a wave doubles the cell. The softest mode there has 51% of its kinetic energy on Cs, 18% on O, 17% on Cr and 14% on Cl, and moves the atoms mostly along b."]}, "run_times": {"this_property": ["r²SCAN single point (24 atoms, 32 k-points): 24 s on 4 vCPUs (AMD EPYC).", "r²SCAN single point, 93 runs: from 11 s (24 atoms, 32 k-points) to 29 s (48 atoms, 16 k-points) on 16 vCPUs, summing to 32 min.", "r²SCAN DFPT permittivity and Born charges with their ground state (24 atoms, 24 k-points, further k-points of its own for the field's response): 19 s on 16 vCPUs (AMD EPYC).", "phonopy, phonon spectrum and thermal properties from given force constants (24 atoms): 4 s on 4 vCPUs (AMD EPYC).", "phonopy, phonon density of states from given force constants (24 atoms): 2 s on 4 vCPUs (AMD EPYC).", "phonopy, phonon dispersion from given force constants (24 atoms): 2 s on 4 vCPUs (AMD EPYC).", "Together these used 8.8 vCPU-hours."]}}